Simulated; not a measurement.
{"formula": "C13H12S2", "space_group": "P2_12_12", "property": "refractive index and optical absorption", "method": {"name": "r²SCAN+rVV10 by independent particles, moved to HSE06's gap, without excitons, local fields, phonons or spin–orbit coupling", "program": "dft", "known_error": "In our tests on three crystals of molecules or rare-gas atoms the refractive index was 6 to 9% too high, partly because their relaxed cells are denser than the measured ones."}, "notes": ["Local fields, which are strong in a molecule or a molecular ion, would lower the index most along its bonds, and can halve the birefringence.", "The onsets rest on HSE06's gap, which is too narrow in such crystals, and leave out excitons, which lower a real edge and so take back much of that error, or reverse it. In our two tests, that gap lay 0.3 and 0.4 eV above the measured edge of absorption.", "Coordinates of k are in the reciprocal axes of the conventional cell.", "The remaining notes are on the crystal's structure and ground state.", "In a crystal of molecules, the gap in r²SCAN+rVV10 was typically 35 to 45% narrower than by G₀W₀ in our tests."], "structure": {"cell": {"a": 10.127, "b": 12.029, "c": 4.377}, "sites": [["C", "2a", 0, 0, 0.2335], ["C", "4c", 0.0086, 0.3356, 0.805], ["C", "4c", 0.0161, 0.2301, 0.9348], ["C", "4c", 0.1043, 0.3719, 0.601], ["C", "4c", 0.1213, 0.1602, 0.8614], ["C", "4c", 0.2092, 0.302, 0.5273], ["C", "4c", 0.218, 0.1971, 0.6561], ["H", "4c", 0.0228, 0.9299, 0.3826], ["H", "4c", 0.0595, 0.7952, 0.095], ["H", "4c", 0.0734, 0.6107, 0.8665], ["H", "4c", 0.0983, 0.4536, 0.4977], ["H", "4c", 0.2003, 0.643, 0.4033], ["H", "4c", 0.2164, 0.8291, 0.6346], ["S", "4c", 0.1481, 0.0271, 0.0169]], "relaxed_in": "r²SCAN+rVV10", "starting_structure": "a measured one from the Crystallography Open Database"}, "values": {"refractive_index_at_long_wavelengths": 1.89, "electronic_permittivity": 3.56, "refractive_index_at_589_nm": 1.95, "refractive_index_at_589_nm_by_polarisation": {"along a": 1.92, "along b": 2.1, "along c": 1.81}, "birefringence_at_long_wavelengths": 0.242, "birefringence_at_589_nm": 0.282, "abbe_number": 20, "onset_of_direct_absorption_at_1_per_μm_eV": 4.43, "onset_above_band_gap_eV": 0.1, "onset_of_direct_absorption_at_10_per_μm_eV": 4.53, "direct_absorption_at_589_nm_per_μm": 0, "efficiency_of_an_ideal_solar_cell_0.5_μm_thick_by_direct_absorption_percent": 0.0}, "ground_state": {"method": "r²SCAN+rVV10", "program": "dft", "energy_above_hull_meV_per_atom": 150, "magnetic_order": "none"}, "notes_on_the_results": {"notes": ["Every transition is moved up by 0.77 eV, which makes the least direct gap 4.35 eV, as in HSE06. The band gap in HSE06 is 4.32 eV, and without phonons nothing is absorbed between the two.", "The transition across r²SCAN+rVV10's least direct gap, at a point near k = (0, 0, 0.28), is weak: its Kane energy 2|p|²/m is 0.03 eV, as a mean over polarisations (0.03 along a, 0.05 along b and 0.00 along c). The first transition at that point whose mean Kane energy is 1 eV or more lies 0.28 eV higher.", "The polarisations' onsets lie close together: their spread, from where one reaches 1 per μm to where all do, is 0.07 eV.", "Up to 11 eV, the mean ε₂, smoothed by 0.1 eV, has peaks of 5.3 at 4.8 eV, 5.5 at 6.0 eV, 2.6 at 6.9 eV and 1.9 at 8.3 eV.", "The remaining notes are on the crystal's structure and ground state.", "Its volume ends 6% smaller than in the measured structure from which it began. The calculation leaves out thermal and zero-point expansion."]}, "run_times": {"this_property": ["HSE06 single point with band energies (54 atoms, 12 k-points, bands at 6 k-points): 25 s on 16 vCPUs (AMD EPYC).", "r²SCAN+rVV10 single point with independent-particle optics (54 atoms, 40 k-points, 20-point k-mesh for the optics, 206 bands, k·p interpolation between the k-points): 51 s on 16 vCPUs (Intel Xeon).", "r²SCAN+rVV10 single point with independent-particle optics (54 atoms, 40 k-points, 1 k-point for the optics, 82 empty bands): 51 s on 16 vCPUs (Intel Xeon).", "Together these used 34 vCPU-minutes."]}}